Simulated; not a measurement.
{"formula": "PuI2", "space_group": "P6_3mc", "property": "Bader charges", "method": {"name": "r²SCAN+rVV10, with Bader's analysis of the density", "program": "our DFT code", "known_error": "In our tests on over 100 crystals, our DFT code's and VASP's mean charges of an element differed by 0.01 e in the median, and by about 0.3 e at most, in perchlorates, where our DFT code's match a calculation with all the electrons."}, "notes": ["A Bader charge is not an oxidation state: in a salt it's usually smaller, and in an alloy it also counts how the atoms share the space.", "Our own script averages the atoms' charges, and gives any maximum of the density on a bond between two like atoms of a non-metal or metalloid to those atoms.", "Electrons between the atoms, as in an electride, count as an atom's unless the density has a maximum there.", "The values leave out spin–orbit coupling.", "The remaining notes are on the crystal's structure and ground state.", "A partly filled 5f shell has several states in r²SCAN, and a calculation can end in one that is up to 0.1 eV per atom above the lowest, with another gap and another ranking of the magnetic orders. In our tests, r²SCAN's volumes for metals with moments on plutonium ran from 6% too small to 10% too large. In our tests, r²SCAN put plutonium's dihalides, Pu₂Cl₅ and Pu₂Br₅ 50 to 150 meV per atom below mixtures of the metal and the trihalide. That is doubtful, since a study of the phase diagram of Pu and PuCl₃ found no lower chloride (Los Alamos report LADC-5728).", "The ground state's moments on plutonium are the spins alone, without the orbital moments that spin–orbit coupling brings. The real moments on plutonium, and their order, may be quite different, and in many such metals they vanish.", "DFT can miss strong correlation in the 5f bands of plutonium, so the real states at the Fermi level may be quite different.", "Without a U, r²SCAN+rVV10 can turn an insulating oxide or halide with moments into a metal.", "r²SCAN+rVV10 can give a metal moments that are too large, or that the real one lacks, and can choose the wrong order."], "caution": "The crystal's structure or ground state is in some doubt; see the notes after the results.", "values": {"mean_charges_e": {"Pu": 1.38, "I": -0.69}, "mean_basin_volumes_Å3": {"Pu": 24.5, "I": 45.5}}, "structure": {"cell": {"a": 4.256, "c": 14.756}, "sites": [["Pu", "2b", "1/3", "2/3", 0], ["I", "2a", 0, 0, 0.1348], ["I", "2b", "1/3", "2/3", 0.3654]], "relaxed_in": "r²SCAN+rVV10", "starting_structure": "a guess, made by putting other elements into another crystal's structure, and relaxing or resizing it with learned potentials"}, "ground_state": {"method": "r²SCAN+rVV10", "program": "our DFT code", "energy_above_hull_meV_per_atom": 26, "magnetic_order": "ferromagnetic", "kind_of_order_is_decided_in_this_method": false}, "notes_on_the_results": {"notes": ["The remaining notes are on the crystal's structure and ground state.", "The crystal's relaxation began in space group Cmc2_1 with 6 atoms in the primitive cell, and ended within 0.03 Å of the higher symmetry of space group P6_3mc.", "The crystal lies 26 meV per atom above another structure of this formula, one built by analogy with a form of NdI₂, in space group I4/mmm.", "The magnetic order is undecided, since the lowest states are too close to rank with confidence."]}, "run_times": {"this_property": ["Our DFT code, r²SCAN+rVV10 single point with Bader charges (6 atoms, 384 k-points, spin-polarised): 1.9 min on 16 vCPUs (Intel Xeon)."]}}